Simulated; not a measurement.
{"formula": "SrWO4", "space_group": "I4_1/a", "property": "the electronic and static permittivities, Born charges and optical vibrations at Γ", "method": {"name": "the dielectric response, starting from the crystal as relaxed in PBEsol", "program": "our DFT code", "run_in": "PBEsol", "as_run": ["Our DFT code calculated the response to a field and the vibrations at Γ by perturbation theory in PBEsol, for the relaxed crystal."], "by_quantity": ["birefringence: PBEsol, of the electrons alone, at long wavelengths; in size", "refractive index: PBEsol, of the electrons alone, at long wavelengths"], "in_general": "Perturbation theory gives the electronic permittivity and, except in most magnets, the Born charges. Where it can't take the ground state's functional, another stands in. Harmonic vibrations give the ions' part. Against measurements, r²SCAN's electronic permittivity was typically 5% off (HSE06's 2%), at worst 31% high or 66% low, and the top frequency 3%. Across 120 crystals, r²SCAN's static permittivity was typically 4% off below 20, and 21% above. Our DFT code gives the electrons' response and force constants. A repeat uses VASP. Our own scripts take slopes where runs give only forces or Berry phases, impose symmetry and sum rules, find the modes, and apply Gonze and Lee's formulas."}, "notes": ["Our DFT code calculated the response to a field and the vibrations at Γ by perturbation theory in PBEsol, for the relaxed crystal."], "values": {"electronic_permittivity": 3.62, "static_permittivity": 9.4, "refractive_index": 1.904, "birefringence": 0.015, "lowest_optical_vibration_at_Γ_in_cm⁻¹": 69, "highest_vibration_at_Γ_without_the_longitudinal_shift_in_cm⁻¹": 915, "highest_vibration_at_Γ_with_the_longitudinal_shift_in_cm⁻¹": 915}, "structure": {"origin_choice": 2, "cell": {"a": 5.404, "c": 11.84}, "sites": [["Sr", "4a", 0, 0.25, 0.125], ["W", "4b", 0, 0.25, 0.625], ["O", "16f", 0.1434, 0.0142, 0.7085]], "relaxed_in": "PBEsol", "starting_structure": "a calculated one from the Materials Project"}, "notes_on_the_results": {"notes": ["Electronic permittivity ε∞, with the ions held: 3.61 in the plane of a and b and 3.66 along c, with a mean of 3.62. Well below the gap and above the vibrations, the mean gives a refractive index of 1.904, and the birefringence is 0.015, with the higher index for a field along c.", "Born charges in e, as means over directions: Sr +2.87, W +4.22, O −1.77 (principal values −3.15, −1.15 and −1.01).", "Static permittivity, with the ions free and the cell held: 10.0 in the plane of a and b and 8.27 along c, with a mean of 9.43. Of the 5.80 that the ions add to the mean, 1.95 comes from the vibration at 130 cm⁻¹ (kinetic energy 84% O and 15% Sr), 1.23 from that at 147 cm⁻¹ (58% Sr, 24% W and 19% O) and 0.66 from that at 240 cm⁻¹ (90% O). The polar vibrations' mean frequency, weighted by what each adds and taken over inverse squares, is 163 cm⁻¹.", "Optical vibrations at Γ, without the longitudinal shift, run from 69 to 915 cm⁻¹, and number 33. The lowest one's kinetic energy is 80% W and 14% O, and the highest one's 100% O. With the field that a long polar wave brings, the polar vibrations reach 888 cm⁻¹ at most, so the highest frequency is still the 915 of one that isn't polar."]}, "run_times": {"this_calculation": ["Our DFT code, PBEsol DFPT Γ-point phonons, permittivity and Born charges with their ground state (12 atoms, 75 k-points, 75-point k-mesh for the density and further k-points of its own for the field's response): 11 s on 16 vCPUs (Intel Xeon)."]}}